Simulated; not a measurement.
{"material": "amorphous Ba₀.₈Y₀.₂O₁.₁ on GaN", "family": "amorphous insulators on GaN and silicon carbide", "design": {"channel": "GaN", "host": "Ba", "guest": "Y", "share": 0.2, "nitrogen": 0}, "what": "one periodic stack of amorphous Ba₀.₈Y₀.₂O₁.₁ and GaN(0001), with two interfaces", "formula": "Ba40Ga120Y10H18N120O64", "method": "Quenched from the melt with the learned potential PET-MAD, and partly relaxed in r²SCAN with the channel's inner planes held. The barriers use this stack's line-up, HSE06 edges for the channel, and dielectric-dependent PBE0 edges for the vibrating glass. The channel is two mirrored halves, whose backs are capped with hydrogen and face each other across a gap.", "check_against_measurements": {"summary": "Barriers for holes were compared with 18 photoemission values from three groups, mostly of simple oxides on GaN. A change of insulator within one group's values was 0.63 eV off, against 1.03 eV for predicting no change, but among the metal oxides alone it was hardly better than predicting no change. Barriers for electrons failed the same check (1.6 eV off, no better than no change), and oxynitrides, the interface's own dipole and the other properties are unchecked.", "properties": {"barrier for holes": {"bar": "missed, with an error in a change of 0.63 eV, where 0.5 was allowed and predicting no change gives 1.03", "least_change_taken_as_resolved": "0.65 eV"}}, "failed": {"barrier for electrons": "an error in a change of 1.63 eV, against a bar of 0.50 and 1.60 for predicting no change"}}, "known_limit": "Against 12 measured cases on GaN and SiC, ten of this method's conduction edges were within about 0.8 eV, as often high as low. MgO's was about 3 eV too low, and that of an oxide of Al and Ti 1.5 eV too high. So a change in the barrier for electrons between insulators was no better than predicting none.", "caveats": ["By our own rule, a cell is partly crystallised if its cations' strongest Bragg peak is over half a perfect crystal's. Glassy ones have 0.15 to 0.4 of it, and some lie between.", "The hybrid's gaps of these glasses can miss those of real films by about 2 eV either way. Silica's is 9.9 eV against a measured 8.9 (Afanas'ev and Stesmans, 2000), and MgO's barriers on GaN are 2.3 eV for holes and 0.1 for electrons, against a measured 1.2 and 2.8 (Supardan and colleagues, 2019)."], "quench_ps": 13.8, "partly_crystallised": false, "strongest_bragg_peak_of_the_cations": 0.367, "barriers_ev": {"electrons": 1.147, "holes": -0.205}, "r2scan_gap_at_one_k_point_ev": 1.282, "largest_force_left_ev_angstrom": 0.146, "structure_from_learned_potential": {"lattice_angstrom": [[9.567, 5.524, 0.0], [-9.567, 5.524, 0.0], [0.0, 0.0, 56.262]], "sites_fractional": [["Ga", 0.0021, 0.5036, 0.4908], ["Ga", 0.1688, 0.834, 0.5011], ["Ga", 0.9985, 0.9991, 0.5003], ["Ga", 0.1616, 0.3278, 0.4996], ["Ga", 0.3318, 0.6615, 0.502], ["Ga", 0.3335, 0.1695, 0.5004], ["Ga", 0.5091, 0.4975, 0.5016], ["Ga", 0.6618, 0.8429, 0.5013], ["Ga", 0.5017, 0.0104, 0.5012], ["Ga", 0.6861, 0.3407, 0.4981], ["Ga", 0.8359, 0.6756, 0.4913], ["Ga", 0.8339, 0.1683, 0.4888], ["N", 0.1709, 0.6686, 0.4873], ["N", 0.3321, 0.0017, 0.4884], ["N", 0.1646, 0.1639, 0.4876], ["N", 0.3374, 0.4957, 0.4894], ["N", 0.4933, 0.8358, 0.4889], ["N", 0.5102, 0.3336, 0.4883], ["N", 0.6663, 0.6737, 0.4885], ["N", 0.8327, 1.0, 0.4868], ["N", 0.6674, 0.1685, 0.4857], ["N", 0.8386, 0.5098, 0.4848], ["N", 0.0059, 0.8381, 0.4867], ["N", 0.0013, 0.3371, 0.4851], ["Ga", 0.1714, 0.6709, 0.4522], ["Ga", 0.3336, 0.001, 0.4536], ["Ga", 0.1671, 0.1661, 0.4531], ["Ga", 0.3344, 0.5, 0.454], ["Ga", 0.4985, 0.834, 0.4539], ["Ga", 0.4998, 0.333, 0.4534], ["Ga", 0.6628, 0.6669, 0.4525], ["Ga", 0.8332, 0.9957, 0.4518], ["Ga", 0.6625, 0.1657, 0.4512], ["Ga", 0.8318, 0.4994, 0.4501], ["Ga", 0.0042, 0.8367, 0.4519], ["Ga", 0.0031, 0.3344, 0.4501], ["N", 0.0, 0.5, 0.4412], ["N", 0.1667, 0.8333, 0.4412], ["N", 0.0, 0.0, 0.4412], ["N", 0.1667, 0.3333, 0.4412], ["N", 0.3333, 0.6667, 0.4412], ["N", 0.3333, 0.1667, 0.4412], ["N", 0.5, 0.5, 0.4412], ["N", 0.6667, 0.8333, 0.4412], ["N", 0.5, 0.0, 0.4412], ["N", 0.6667, 0.3333, 0.4412], ["N", 0.8333, 0.6667, 0.4412], ["N", 0.8333, 0.1667, 0.4412], ["Ga", 0.0, 0.5, 0.4064], ["Ga", 0.1667, 0.8333, 0.4064], ["Ga", 0.0, 0.0, 0.4064], ["Ga", 0.1667, 0.3333, 0.4064], ["Ga", 0.3333, 0.6667, 0.4064], ["Ga", 0.3333, 0.1667, 0.4064], ["Ga", 0.5, 0.5, 0.4064], ["Ga", 0.6667, 0.8333, 0.4064], ["Ga", 0.5, 0.0, 0.4064], ["Ga", 0.6667, 0.3333, 0.4064], ["Ga", 0.8333, 0.6667, 0.4064], ["Ga", 0.8333, 0.1667, 0.4064], ["N", 0.1667, 0.6667, 0.395], ["N", 0.3333, 1.0, 0.395], ["N", 0.1667, 0.1667, 0.395], ["N", 0.3333, 0.5, 0.395], ["N", 0.5, 0.8333, 0.395], ["N", 0.5, 0.3333, 0.395], ["N", 0.6667, 0.6667, 0.395], ["N", 0.8333, 1.0, 0.395], ["N", 0.6667, 0.1667, 0.395], ["N", 0.8333, 0.5, 0.395], ["N", 0.0, 0.8333, 0.395], ["N", 1.0, 0.3333, 0.395], ["Ga", 0.1667, 0.6667, 0.3602], ["Ga", 0.3333, 1.0, 0.3602], ["Ga", 0.1667, 0.1667, 0.3602], ["Ga", 0.3333, 0.5, 0.3602], ["Ga", 0.5, 0.8333, 0.3602], ["Ga", 0.5, 0.3333, 0.3602], ["Ga", 0.6667, 0.6667, 0.3602], ["Ga", 0.8333, 1.0, 0.3602], ["Ga", 0.6667, 0.1667, 0.3602], ["Ga", 0.8333, 0.5, 0.3602], ["Ga", 0.0, 0.8333, 0.3602], ["Ga", 1.0, 0.3333, 0.3602], ["N", 0.0, 0.5, 0.3488], ["N", 0.1667, 0.8333, 0.3488], ["N", 0.0, 0.0, 0.3488], ["N", 0.1667, 0.3333, 0.3488], ["N", 0.3333, 0.6667, 0.3488], ["N", 0.3333, 0.1667, 0.3488], ["N", 0.5, 0.5, 0.3488], ["N", 0.6667, 0.8333, 0.3488], ["N", 0.5, 0.0, 0.3488], ["N", 0.6667, 0.3333, 0.3488], ["N", 0.8333, 0.6667, 0.3488], ["N", 0.8333, 0.1667, 0.3488], ["Ga", 0.0, 0.5, 0.314], ["Ga", 0.1667, 0.8333, 0.314], ["Ga", 0.0, 0.0, 0.314], ["Ga", 0.1667, 0.3333, 0.314], ["Ga", 0.3333, 0.6667, 0.314], ["Ga", 0.3333, 0.1667, 0.314], ["Ga", 0.5, 0.5, 0.314], ["Ga", 0.6667, 0.8333, 0.314], ["Ga", 0.5, 0.0, 0.314], ["Ga", 0.6667, 0.3333, 0.314], ["Ga", 0.8333, 0.6667, 0.314], ["Ga", 0.8333, 0.1667, 0.314], ["N", 0.1667, 0.6667, 0.3027], ["N", 0.3333, 1.0, 0.3027], ["N", 0.1667, 0.1667, 0.3027], ["N", 0.3333, 0.5, 0.3027], ["N", 0.5, 0.8333, 0.3027], ["N", 0.5, 0.3333, 0.3027], ["N", 0.6667, 0.6667, 0.3027], ["N", 0.8333, 1.0, 0.3027], ["N", 0.6667, 0.1667, 0.3027], ["N", 0.8333, 0.5, 0.3027], ["N", 0.0, 0.8333, 0.3027], ["N", 1.0, 0.3333, 0.3027], ["H", 0.3333, 1.0, 0.2845], ["H", 0.1667, 0.1667, 0.2845], ["H", 0.3333, 0.5, 0.2845], ["H", 0.5, 0.8333, 0.2845], ["H", 0.6667, 0.6667, 0.2845], ["H", 0.6667, 0.1667, 0.2845], ["H", 0.8333, 0.5, 0.2845], ["H", 0.0, 0.8333, 0.2845], ["H", 1.0, 0.3333, 0.2845], ["Ga", 0.0002, 0.5041, 0.0092], ["Ga", 0.1505, 0.8179, 0.0008], ["Ga", 0.9833, 0.9925, 0.0021], ["Ga", 0.1724, 0.3322, 0.9973], ["Ga", 0.335, 0.6675, 0.9984], ["Ga", 0.32, 0.1509, 0.9985], ["Ga", 0.5087, 0.5125, 0.9992], ["Ga", 0.6928, 0.8388, 0.0005], ["Ga", 0.5042, 0.9956, 0.9976], ["Ga", 0.6622, 0.3362, 0.9979], ["Ga", 0.8573, 0.6746, 0.0021], ["Ga", 0.8341, 0.177, 0.0], ["N", 0.1721, 0.6673, 0.0133], ["N", 0.3299, 0.9867, 0.0096], ["N", 0.1586, 0.1616, 0.0105], ["N", 0.3349, 0.501, 0.0104], ["N", 0.5118, 0.8308, 0.0092], ["N", 0.4913, 0.3303, 0.0092], ["N", 0.6822, 0.6683, 0.0118], ["N", 0.833, 0.0146, 0.0137], ["N", 0.6626, 0.1698, 0.0105], ["N", 0.8284, 0.4961, 0.0128], ["N", 0.0053, 0.8445, 0.0144], ["N", 0.0071, 0.3383, 0.0114], ["Ga", 0.1707, 0.6696, 0.0477], ["Ga", 0.3337, 0.9987, 0.0452], ["Ga", 0.1661, 0.1664, 0.0456], ["Ga", 0.3331, 0.4999, 0.0453], ["Ga", 0.502, 0.8335, 0.045], ["Ga", 0.4984, 0.3329, 0.0449], ["Ga", 0.6677, 0.6666, 0.0463], ["Ga", 0.833, 0.0016, 0.0473], ["Ga", 0.6657, 0.1669, 0.0454], ["Ga", 0.8292, 0.4987, 0.0476], ["Ga", 0.0009, 0.8351, 0.0479], ["Ga", 0.0013, 0.3305, 0.0467], ["N", 0.0, 0.5, 0.0575], ["N", 0.1667, 0.8333, 0.0575], ["N", 0.0, 0.0, 0.0575], ["N", 0.1667, 0.3333, 0.0575], ["N", 0.3333, 0.6667, 0.0575], ["N", 0.3333, 0.1667, 0.0575], ["N", 0.5, 0.5, 0.0575], ["N", 0.6667, 0.8333, 0.0575], ["N", 0.5, 0.0, 0.0575], ["N", 0.6667, 0.3333, 0.0575], ["N", 0.8333, 0.6667, 0.0575], ["N", 0.8333, 0.1667, 0.0575], ["Ga", 0.0, 0.5, 0.0923], ["Ga", 0.1667, 0.8333, 0.0923], ["Ga", 0.0, 0.0, 0.0923], ["Ga", 0.1667, 0.3333, 0.0923], ["Ga", 0.3333, 0.6667, 0.0923], ["Ga", 0.3333, 0.1667, 0.0923], ["Ga", 0.5, 0.5, 0.0923], ["Ga", 0.6667, 0.8333, 0.0923], ["Ga", 0.5, 0.0, 0.0923], ["Ga", 0.6667, 0.3333, 0.0923], ["Ga", 0.8333, 0.6667, 0.0923], ["Ga", 0.8333, 0.1667, 0.0923], ["N", 0.1667, 0.6667, 0.1037], ["N", 0.3333, 1.0, 0.1037], ["N", 0.1667, 0.1667, 0.1037], ["N", 0.3333, 0.5, 0.1037], ["N", 0.5, 0.8333, 0.1037], ["N", 0.5, 0.3333, 0.1037], ["N", 0.6667, 0.6667, 0.1037], ["N", 0.8333, 1.0, 0.1037], ["N", 0.6667, 0.1667, 0.1037], ["N", 0.8333, 0.5, 0.1037], ["N", 0.0, 0.8333, 0.1037], ["N", 1.0, 0.3333, 0.1037], ["Ga", 0.1667, 0.6667, 0.1385], ["Ga", 0.3333, 1.0, 0.1385], ["Ga", 0.1667, 0.1667, 0.1385], ["Ga", 0.3333, 0.5, 0.1385], ["Ga", 0.5, 0.8333, 0.1385], ["Ga", 0.5, 0.3333, 0.1385], ["Ga", 0.6667, 0.6667, 0.1385], ["Ga", 0.8333, 1.0, 0.1385], ["Ga", 0.6667, 0.1667, 0.1385], ["Ga", 0.8333, 0.5, 0.1385], ["Ga", 0.0, 0.8333, 0.1385], ["Ga", 1.0, 0.3333, 0.1385], ["N", 0.0, 0.5, 0.1499], ["N", 0.1667, 0.8333, 0.1499], ["N", 0.0, 0.0, 0.1499], ["N", 0.1667, 0.3333, 0.1499], ["N", 0.3333, 0.6667, 0.1499], ["N", 0.3333, 0.1667, 0.1499], ["N", 0.5, 0.5, 0.1499], ["N", 0.6667, 0.8333, 0.1499], ["N", 0.5, 0.0, 0.1499], ["N", 0.6667, 0.3333, 0.1499], ["N", 0.8333, 0.6667, 0.1499], ["N", 0.8333, 0.1667, 0.1499], ["Ga", 0.0, 0.5, 0.1846], ["Ga", 0.1667, 0.8333, 0.1846], ["Ga", 0.0, 0.0, 0.1846], ["Ga", 0.1667, 0.3333, 0.1846], ["Ga", 0.3333, 0.6667, 0.1846], ["Ga", 0.3333, 0.1667, 0.1846], ["Ga", 0.5, 0.5, 0.1846], ["Ga", 0.6667, 0.8333, 0.1846], ["Ga", 0.5, 0.0, 0.1846], ["Ga", 0.6667, 0.3333, 0.1846], ["Ga", 0.8333, 0.6667, 0.1846], ["Ga", 0.8333, 0.1667, 0.1846], ["N", 0.1667, 0.6667, 0.196], ["N", 0.3333, 1.0, 0.196], ["N", 0.1667, 0.1667, 0.196], ["N", 0.3333, 0.5, 0.196], ["N", 0.5, 0.8333, 0.196], ["N", 0.5, 0.3333, 0.196], ["N", 0.6667, 0.6667, 0.196], ["N", 0.8333, 1.0, 0.196], ["N", 0.6667, 0.1667, 0.196], ["N", 0.8333, 0.5, 0.196], ["N", 0.0, 0.8333, 0.196], ["N", 1.0, 0.3333, 0.196], ["H", 0.3333, 1.0, 0.2142], ["H", 0.1667, 0.1667, 0.2142], ["H", 0.3333, 0.5, 0.2142], ["H", 0.5, 0.8333, 0.2142], ["H", 0.6667, 0.6667, 0.2142], ["H", 0.6667, 0.1667, 0.2142], ["H", 0.8333, 0.5, 0.2142], ["H", 0.0, 0.8333, 0.2142], ["H", 1.0, 0.3333, 0.2142], ["O", 0.1878, 0.8427, 0.7205], ["Ba", 0.925, 0.3157, 0.885], ["Ba", 0.0247, 0.5664, 0.5537], ["Y", 0.6731, 0.1851, 0.9453], ["Ba", 0.8075, 0.371, 0.6056], ["Y", 0.3386, 0.2093, 0.7914], ["O", 0.5378, 0.5693, 0.968], ["O", 0.9556, 0.768, 0.6726], ["O", 0.2441, 0.8522, 0.593], ["O", 0.9631, 0.6231, 0.8663], ["Y", 0.055, 0.2218, 0.6003], ["O", 0.6848, 0.4291, 0.6411], ["O", 0.8061, 0.4091, 0.7609], ["O", 0.5524, 0.3499, 0.8065], ["O", 0.5238, 0.9981, 0.9648], ["O", 0.5636, 0.7343, 0.5869], ["Ba", 0.4619, 0.6469, 0.8788], ["O", 0.6764, 0.0471, 0.7434], ["Ba", 0.6333, 0.4058, 0.8926], ["O", 0.7497, 0.7958, 0.6322], ["Ba", 0.4319, 0.85, 0.5581], ["O", 0.8721, 0.367, 0.6853], ["O", 0.5894, 0.5187, 0.8566], ["Ba", 0.2899, 0.9345, 0.9409], ["Ba", 0.3901, 0.0967, 0.6086], ["Y", 0.8473, 0.5351, 0.6677], ["O", 0.9526, 0.9573, 0.5312], ["Ba", 0.4709, 0.9149, 0.7138], ["Ba", 0.803, 0.9346, 0.7644], ["O", 0.0045, 0.6981, 0.9778], ["O", 0.2501, 0.2377, 0.5901], ["Ba", 0.6495, 0.5102, 0.7672], ["O", 0.8933, 0.7351, 0.7665], ["O", 0.3987, 0.5189, 0.6432], ["Ba", 0.0131, 0.7655, 0.6167], ["O", 0.9305, 0.4956, 0.9186], ["Ba", 0.9892, 0.0115, 0.6583], ["O", 0.7042, 0.2646, 0.8675], ["Ba", 0.8439, 0.7961, 0.8766], ["O", 0.1592, 0.2287, 0.6872], ["Ba", 0.5245, 0.7572, 0.9443], ["O", 0.5829, 0.2927, 0.5821], ["O", 0.99, 0.0239, 0.7352], ["Ba", 0.1783, 0.6176, 0.8355], ["Ba", 0.5652, 0.5213, 0.6116], ["O", 0.894, 0.8981, 0.8348], ["Ba", 0.6624, 0.0941, 0.6598], ["O", 0.584, 0.9993, 0.6174], ["Ba", 0.4163, 0.3379, 0.9467], ["Y", 0.7152, 0.9144, 0.6067], ["O", 0.2794, 0.1104, 0.967], ["Ba", 0.8565, 0.1303, 0.5462], ["O", 0.7688, 0.9777, 0.6849], ["O", 0.0174, 0.8239, 0.9153], ["O", 0.953, 0.2006, 0.6343], ["O", 0.2987, 0.7536, 0.9022], ["Ba", 0.3896, 0.289, 0.6665], ["Y", 0.0716, 0.6833, 0.8989], ["O", 0.0586, 0.3778, 0.8477], ["O", 0.0167, 0.6541, 0.8079], ["Ba", 0.9243, 0.1699, 0.7117], ["Ba", 0.1497, 0.0033, 0.5585], ["O", 0.4716, 0.1187, 0.6952], ["Ba", 0.037, 0.6193, 0.7639], ["O", 0.5074, 0.1733, 0.9209], ["O", 0.8539, 0.2066, 0.9679], ["O", 0.2448, 0.0546, 0.6465], ["Y", 0.9565, 0.812, 0.8041], ["Ba", 0.9592, 0.0885, 0.9447], ["O", 0.5532, 0.4936, 0.5333], ["Ba", 0.3643, 0.7306, 0.626], ["O", 0.4347, 0.2328, 0.7575], ["Ba", 0.0321, 0.1781, 0.8214], ["O", 0.8372, 0.883, 0.9753], ["O", 0.6834, 0.6886, 0.8039], ["O", 0.5284, 0.0742, 0.5321], ["O", 0.3014, 0.6825, 0.9669], ["Ba", 0.5684, 0.0256, 0.886], ["Ba", 0.7449, 0.7278, 0.5545], ["Ba", 0.926, 0.7806, 0.7174], ["O", 0.7669, 0.371, 0.5281], ["O", 0.0108, 0.3575, 0.5801], ["Ba", 0.2223, 0.8585, 0.673], ["O", 0.8737, 0.6115, 0.5836], ["Ba", 0.3074, 0.4206, 0.5546], ["O", 0.2931, 0.3628, 0.8043], ["Ba", 0.8077, 0.6454, 0.9443], ["Y", 0.4955, 0.5145, 0.8219], ["O", 0.1504, 0.8111, 0.5327], ["Ba", 0.6799, 0.3169, 0.7171], ["Ba", 0.6535, 0.1706, 0.7781], ["O", 0.3002, 0.6327, 0.5337], ["O", 0.7618, 0.042, 0.804], ["O", 0.6173, 0.6254, 0.9131], ["Ba", 0.7811, 0.4473, 0.8339], ["O", 0.9019, 0.0232, 0.5839], ["O", 0.4456, 0.8251, 0.6681], ["Ba", 0.6209, 0.7164, 0.6713], ["O", 0.3376, 0.1974, 0.5327], ["O", 0.4497, 0.6803, 0.8331], ["Ba", 0.248, 0.1046, 0.7251], ["O", 0.0479, 0.5963, 0.6438], ["Y", 0.5592, 0.286, 0.5457], ["Ba", 0.0616, 0.4833, 0.9547], ["O", 0.1682, 0.3238, 0.9645], ["O", 0.0949, 0.2953, 0.5295], ["O", 0.1348, 0.0227, 0.7983], ["O", 0.6777, 0.366, 0.9655], ["O", 0.6632, 0.8785, 0.8667], ["O", 0.6525, 0.8675, 0.5328], ["Ba", 0.1062, 0.4104, 0.6612], ["O", 0.7676, 0.1079, 0.9187], ["Y", 0.6799, 0.8591, 0.8276], ["O", 0.7116, 0.5365, 0.6998]]}, "structure_after_r2scan": {"lattice_angstrom": [[9.567, 5.524, 0.0], [-9.567, 5.524, 0.0], [0.0, 0.0, 56.262]], "sites_fractional": [["Ga", 0.0004, 0.5027, 0.4938], ["Ga", 0.1593, 0.8259, 0.5006], ["Ga", 0.9989, 0.9996, 0.5001], ["Ga", 0.1612, 0.3285, 0.4998], ["Ga", 0.3316, 0.6608, 0.5024], ["Ga", 0.3305, 0.1665, 0.5004], ["Ga", 0.5076, 0.4945, 0.502], ["Ga", 0.6625, 0.8397, 0.5016], ["Ga", 0.4976, 0.0049, 0.5015], ["Ga", 0.6818, 0.3379, 0.4984], ["Ga", 0.8379, 0.6744, 0.4928], ["Ga", 0.8311, 0.1677, 0.4904], ["N", 0.1698, 0.6652, 0.4873], ["N", 0.3271, 0.9963, 0.4888], ["N", 0.1645, 0.1652, 0.4874], ["N", 0.3372, 0.4956, 0.4894], ["N", 0.4943, 0.834, 0.489], ["N", 0.5068, 0.3304, 0.4881], ["N", 0.6666, 0.6705, 0.4887], ["N", 0.8318, 0.0001, 0.487], ["N", 0.6634, 0.165, 0.4859], ["N", 0.8375, 0.5076, 0.4854], ["N", 0.0028, 0.8384, 0.486], ["N", 0.9986, 0.3363, 0.4856], ["Ga", 0.1702, 0.6692, 0.4527], ["Ga", 0.3325, 0.9999, 0.454], ["Ga", 0.167, 0.1664, 0.4533], ["Ga", 0.3346, 0.5001, 0.4543], ["Ga", 0.4984, 0.8337, 0.4542], ["Ga", 0.4996, 0.3327, 0.4536], ["Ga", 0.6636, 0.6667, 0.453], ["Ga", 0.8331, 0.9965, 0.4523], ["Ga", 0.6626, 0.1654, 0.4517], ["Ga", 0.8326, 0.4997, 0.4509], ["Ga", 0.0029, 0.8361, 0.4519], ["Ga", 0.0026, 0.3348, 0.4509], ["N", 0.0, 0.5, 0.4412], ["N", 0.1667, 0.8333, 0.4412], ["N", 0.0, 0.0, 0.4412], ["N", 0.1667, 0.3333, 0.4412], ["N", 0.3333, 0.6667, 0.4412], ["N", 0.3333, 0.1667, 0.4412], ["N", 0.5, 0.5, 0.4412], ["N", 0.6667, 0.8333, 0.4412], ["N", 0.5, 0.0, 0.4412], ["N", 0.6667, 0.3333, 0.4412], ["N", 0.8333, 0.6667, 0.4412], ["N", 0.8333, 0.1667, 0.4412], ["Ga", 0.0, 0.5, 0.4064], ["Ga", 0.1667, 0.8333, 0.4064], ["Ga", 0.0, 0.0, 0.4064], ["Ga", 0.1667, 0.3333, 0.4064], ["Ga", 0.3333, 0.6667, 0.4064], ["Ga", 0.3333, 0.1667, 0.4064], ["Ga", 0.5, 0.5, 0.4064], ["Ga", 0.6667, 0.8333, 0.4064], ["Ga", 0.5, 0.0, 0.4064], ["Ga", 0.6667, 0.3333, 0.4064], ["Ga", 0.8333, 0.6667, 0.4064], ["Ga", 0.8333, 0.1667, 0.4064], ["N", 0.1667, 0.6667, 0.395], ["N", 0.3333, 1.0, 0.395], ["N", 0.1667, 0.1667, 0.395], ["N", 0.3333, 0.5, 0.395], ["N", 0.5, 0.8333, 0.395], ["N", 0.5, 0.3333, 0.395], ["N", 0.6667, 0.6667, 0.395], ["N", 0.8333, 1.0, 0.395], ["N", 0.6667, 0.1667, 0.395], ["N", 0.8333, 0.5, 0.395], ["N", 0.0, 0.8333, 0.395], ["N", 1.0, 0.3333, 0.395], ["Ga", 0.1667, 0.6667, 0.3602], ["Ga", 0.3333, 1.0, 0.3602], ["Ga", 0.1667, 0.1667, 0.3602], ["Ga", 0.3333, 0.5, 0.3602], ["Ga", 0.5, 0.8333, 0.3602], ["Ga", 0.5, 0.3333, 0.3602], ["Ga", 0.6667, 0.6667, 0.3602], ["Ga", 0.8333, 1.0, 0.3602], ["Ga", 0.6667, 0.1667, 0.3602], ["Ga", 0.8333, 0.5, 0.3602], ["Ga", 0.0, 0.8333, 0.3602], ["Ga", 1.0, 0.3333, 0.3602], ["N", 0.0, 0.5, 0.3488], ["N", 0.1667, 0.8333, 0.3488], ["N", 0.0, 0.0, 0.3488], ["N", 0.1667, 0.3333, 0.3488], ["N", 0.3333, 0.6667, 0.3488], ["N", 0.3333, 0.1667, 0.3488], ["N", 0.5, 0.5, 0.3488], ["N", 0.6667, 0.8333, 0.3488], ["N", 0.5, 0.0, 0.3488], ["N", 0.6667, 0.3333, 0.3488], ["N", 0.8333, 0.6667, 0.3488], ["N", 0.8333, 0.1667, 0.3488], ["Ga", 0.0, 0.5, 0.314], ["Ga", 0.1667, 0.8333, 0.314], ["Ga", 0.0, 0.0, 0.314], ["Ga", 0.1667, 0.3333, 0.314], ["Ga", 0.3333, 0.6667, 0.314], ["Ga", 0.3333, 0.1667, 0.314], ["Ga", 0.5, 0.5, 0.314], ["Ga", 0.6667, 0.8333, 0.314], ["Ga", 0.5, 0.0, 0.314], ["Ga", 0.6667, 0.3333, 0.314], ["Ga", 0.8333, 0.6667, 0.314], ["Ga", 0.8333, 0.1667, 0.314], ["N", 0.1667, 0.6667, 0.3027], ["N", 0.3333, 1.0, 0.3027], ["N", 0.1667, 0.1667, 0.3027], ["N", 0.3333, 0.5, 0.3027], ["N", 0.5, 0.8333, 0.3027], ["N", 0.5, 0.3333, 0.3027], ["N", 0.6667, 0.6667, 0.3027], ["N", 0.8333, 1.0, 0.3027], ["N", 0.6667, 0.1667, 0.3027], ["N", 0.8333, 0.5, 0.3027], ["N", 0.0, 0.8333, 0.3027], ["N", 1.0, 0.3333, 0.3027], ["H", 0.3333, 1.0, 0.2845], ["H", 0.1667, 0.1667, 0.2845], ["H", 0.3333, 0.5, 0.2845], ["H", 0.5, 0.8333, 0.2845], ["H", 0.6667, 0.6667, 0.2845], ["H", 0.6667, 0.1667, 0.2845], ["H", 0.8333, 0.5, 0.2845], ["H", 0.0, 0.8333, 0.2845], ["H", 1.0, 0.3333, 0.2845], ["Ga", 0.9995, 0.5029, 0.0092], ["Ga", 0.148, 0.8173, 0.0003], ["Ga", 0.9834, 0.9923, 0.0019], ["Ga", 0.1706, 0.3339, 0.997], ["Ga", 0.3308, 0.6666, 0.9983], ["Ga", 0.319, 0.1524, 0.9975], ["Ga", 0.5072, 0.5138, 0.999], ["Ga", 0.6913, 0.8379, 0.9998], ["Ga", 0.5007, 0.9941, 0.9978], ["Ga", 0.6618, 0.3357, 0.9973], ["Ga", 0.8556, 0.6738, 0.0018], ["Ga", 0.8316, 0.175, 0.0003], ["N", 0.1694, 0.6679, 0.0135], ["N", 0.3275, 0.9876, 0.0094], ["N", 0.1581, 0.1624, 0.0101], ["N", 0.3333, 0.5014, 0.0105], ["N", 0.5096, 0.8296, 0.0092], ["N", 0.4915, 0.3314, 0.0088], ["N", 0.6818, 0.669, 0.0118], ["N", 0.8317, 0.0127, 0.0135], ["N", 0.6603, 0.1687, 0.0105], ["N", 0.8275, 0.4953, 0.0126], ["N", 0.0036, 0.8437, 0.0144], ["N", 0.0047, 0.3367, 0.0116], ["Ga", 0.1704, 0.6698, 0.0476], ["Ga", 0.333, 0.9987, 0.0449], ["Ga", 0.1659, 0.1664, 0.0452], ["Ga", 0.3329, 0.5, 0.0451], ["Ga", 0.502, 0.8332, 0.0448], ["Ga", 0.4981, 0.3328, 0.0445], ["Ga", 0.6679, 0.6668, 0.0461], ["Ga", 0.8326, 0.0012, 0.0471], ["Ga", 0.6651, 0.1669, 0.0453], ["Ga", 0.8288, 0.4986, 0.0473], ["Ga", 0.0008, 0.835, 0.0478], ["Ga", 0.0012, 0.3303, 0.0466], ["N", 0.0, 0.5, 0.0575], ["N", 0.1667, 0.8333, 0.0575], ["N", 0.0, 0.0, 0.0575], ["N", 0.1667, 0.3333, 0.0575], ["N", 0.3333, 0.6667, 0.0575], ["N", 0.3333, 0.1667, 0.0575], ["N", 0.5, 0.5, 0.0575], ["N", 0.6667, 0.8333, 0.0575], ["N", 0.5, 0.0, 0.0575], ["N", 0.6667, 0.3333, 0.0575], ["N", 0.8333, 0.6667, 0.0575], ["N", 0.8333, 0.1667, 0.0575], ["Ga", 0.0, 0.5, 0.0923], ["Ga", 0.1667, 0.8333, 0.0923], ["Ga", 0.0, 0.0, 0.0923], ["Ga", 0.1667, 0.3333, 0.0923], ["Ga", 0.3333, 0.6667, 0.0923], ["Ga", 0.3333, 0.1667, 0.0923], ["Ga", 0.5, 0.5, 0.0923], ["Ga", 0.6667, 0.8333, 0.0923], ["Ga", 0.5, 0.0, 0.0923], ["Ga", 0.6667, 0.3333, 0.0923], ["Ga", 0.8333, 0.6667, 0.0923], ["Ga", 0.8333, 0.1667, 0.0923], ["N", 0.1667, 0.6667, 0.1037], ["N", 0.3333, 1.0, 0.1037], ["N", 0.1667, 0.1667, 0.1037], ["N", 0.3333, 0.5, 0.1037], ["N", 0.5, 0.8333, 0.1037], ["N", 0.5, 0.3333, 0.1037], ["N", 0.6667, 0.6667, 0.1037], ["N", 0.8333, 1.0, 0.1037], ["N", 0.6667, 0.1667, 0.1037], ["N", 0.8333, 0.5, 0.1037], ["N", 0.0, 0.8333, 0.1037], ["N", 1.0, 0.3333, 0.1037], ["Ga", 0.1667, 0.6667, 0.1385], ["Ga", 0.3333, 1.0, 0.1385], ["Ga", 0.1667, 0.1667, 0.1385], ["Ga", 0.3333, 0.5, 0.1385], ["Ga", 0.5, 0.8333, 0.1385], ["Ga", 0.5, 0.3333, 0.1385], ["Ga", 0.6667, 0.6667, 0.1385], ["Ga", 0.8333, 1.0, 0.1385], ["Ga", 0.6667, 0.1667, 0.1385], ["Ga", 0.8333, 0.5, 0.1385], ["Ga", 0.0, 0.8333, 0.1385], ["Ga", 1.0, 0.3333, 0.1385], ["N", 0.0, 0.5, 0.1499], ["N", 0.1667, 0.8333, 0.1499], ["N", 0.0, 0.0, 0.1499], ["N", 0.1667, 0.3333, 0.1499], ["N", 0.3333, 0.6667, 0.1499], ["N", 0.3333, 0.1667, 0.1499], ["N", 0.5, 0.5, 0.1499], ["N", 0.6667, 0.8333, 0.1499], ["N", 0.5, 0.0, 0.1499], ["N", 0.6667, 0.3333, 0.1499], ["N", 0.8333, 0.6667, 0.1499], ["N", 0.8333, 0.1667, 0.1499], ["Ga", 0.0, 0.5, 0.1846], ["Ga", 0.1667, 0.8333, 0.1846], ["Ga", 0.0, 0.0, 0.1846], ["Ga", 0.1667, 0.3333, 0.1846], ["Ga", 0.3333, 0.6667, 0.1846], ["Ga", 0.3333, 0.1667, 0.1846], ["Ga", 0.5, 0.5, 0.1846], ["Ga", 0.6667, 0.8333, 0.1846], ["Ga", 0.5, 0.0, 0.1846], ["Ga", 0.6667, 0.3333, 0.1846], ["Ga", 0.8333, 0.6667, 0.1846], ["Ga", 0.8333, 0.1667, 0.1846], ["N", 0.1667, 0.6667, 0.196], ["N", 0.3333, 1.0, 0.196], ["N", 0.1667, 0.1667, 0.196], ["N", 0.3333, 0.5, 0.196], ["N", 0.5, 0.8333, 0.196], ["N", 0.5, 0.3333, 0.196], ["N", 0.6667, 0.6667, 0.196], ["N", 0.8333, 1.0, 0.196], ["N", 0.6667, 0.1667, 0.196], ["N", 0.8333, 0.5, 0.196], ["N", 0.0, 0.8333, 0.196], ["N", 1.0, 0.3333, 0.196], ["H", 0.3333, 1.0, 0.2142], ["H", 0.1667, 0.1667, 0.2142], ["H", 0.3333, 0.5, 0.2142], ["H", 0.5, 0.8333, 0.2142], ["H", 0.6667, 0.6667, 0.2142], ["H", 0.6667, 0.1667, 0.2142], ["H", 0.8333, 0.5, 0.2142], ["H", 0.0, 0.8333, 0.2142], ["H", 1.0, 0.3333, 0.2142], ["O", 0.1661, 0.7965, 0.7246], ["Ba", 0.9341, 0.2545, 0.8803], ["Ba", 0.0563, 0.5839, 0.5606], ["Y", 0.6647, 0.1699, 0.9453], ["Ba", 0.7995, 0.3513, 0.6062], ["Y", 0.3773, 0.1992, 0.7952], ["O", 0.5375, 0.5761, 0.9683], ["O", 0.9438, 0.7273, 0.6725], ["O", 0.2244, 0.8108, 0.5904], ["O", 0.0357, 0.6367, 0.8626], ["Y", 0.0431, 0.1869, 0.6018], ["O", 0.642, 0.3771, 0.6429], ["O", 0.8177, 0.385, 0.758], ["O", 0.5936, 0.3432, 0.8089], ["O", 0.5142, 0.99, 0.9651], ["O", 0.5638, 0.7092, 0.5869], ["Ba", 0.5193, 0.654, 0.8802], ["O", 0.6551, 0.0161, 0.7433], ["Ba", 0.6842, 0.4035, 0.8936], ["O", 0.7282, 0.7623, 0.6344], ["Ba", 0.457, 0.8431, 0.5602], ["O", 0.8343, 0.3199, 0.6847], ["O", 0.6606, 0.5422, 0.8576], ["Ba", 0.2828, 0.9342, 0.9401], ["Ba", 0.3788, 0.0646, 0.6089], ["Y", 0.8153, 0.4914, 0.6676], ["O", 0.9625, 0.9674, 0.5311], ["Ba", 0.4576, 0.8863, 0.7145], ["Ba", 0.7627, 0.879, 0.7627], ["O", 0.9998, 0.6994, 0.9772], ["O", 0.237, 0.21, 0.5892], ["Ba", 0.671, 0.492, 0.7682], ["O", 0.9075, 0.7172, 0.764], ["O", 0.3696, 0.4909, 0.6433], ["Ba", 0.9975, 0.7409, 0.6194], ["O", 0.9663, 0.4522, 0.9121], ["Ba", 0.9623, 0.973, 0.6603], ["O", 0.7265, 0.2455, 0.8676], ["Ba", 0.9013, 0.7844, 0.8697], ["O", 0.1201, 0.1973, 0.6857], ["Ba", 0.4976, 0.7517, 0.9434], ["O", 0.5644, 0.2664, 0.5828], ["O", 0.9688, 0.9969, 0.7385], ["Ba", 0.2053, 0.6002, 0.8315], ["Ba", 0.5469, 0.4867, 0.6123], ["O", 0.9343, 0.9009, 0.8304], ["Ba", 0.6548, 0.0622, 0.6596], ["O", 0.565, 0.9597, 0.6169], ["Ba", 0.4361, 0.3511, 0.945], ["Y", 0.7102, 0.8877, 0.6081], ["O", 0.279, 0.1138, 0.966], ["Ba", 0.8655, 0.126, 0.5475], ["O", 0.7462, 0.9352, 0.688], ["O", 0.0319, 0.7807, 0.9138], ["O", 0.9156, 0.1448, 0.6341], ["O", 0.3393, 0.7501, 0.905], ["Ba", 0.3606, 0.2463, 0.6689], ["Y", 0.1097, 0.6566, 0.8975], ["O", 0.0295, 0.3492, 0.8396], ["O", 0.0554, 0.653, 0.804], ["Ba", 0.9065, 0.1436, 0.7135], ["Ba", 0.1467, 0.9863, 0.5586], ["O", 0.4222, 0.0802, 0.6993], ["Ba", 0.0533, 0.6033, 0.7577], ["O", 0.5121, 0.1633, 0.9194], ["O", 0.8475, 0.203, 0.9682], ["O", 0.2234, 0.0175, 0.6459], ["Y", 0.9917, 0.8061, 0.7992], ["Ba", 0.9594, 0.0981, 0.9452], ["O", 0.5474, 0.4837, 0.5334], ["Ba", 0.3511, 0.7031, 0.6263], ["O", 0.4576, 0.2212, 0.7606], ["Ba", 0.0469, 0.166, 0.8136], ["O", 0.8403, 0.8858, 0.9749], ["O", 0.7035, 0.6787, 0.8033], ["O", 0.5159, 0.057, 0.5327], ["O", 0.2868, 0.6792, 0.9674], ["Ba", 0.5719, 0.0063, 0.8862], ["Ba", 0.7514, 0.7137, 0.5554], ["Ba", 0.8956, 0.7515, 0.7154], ["O", 0.7558, 0.3561, 0.5281], ["O", 0.0014, 0.3243, 0.582], ["Ba", 0.2115, 0.8411, 0.6762], ["O", 0.8602, 0.5941, 0.5856], ["Ba", 0.3041, 0.4072, 0.5561], ["O", 0.3297, 0.3491, 0.8088], ["Ba", 0.8114, 0.6708, 0.9438], ["Y", 0.5394, 0.5077, 0.8242], ["O", 0.0942, 0.7712, 0.5303], ["Ba", 0.6485, 0.284, 0.7179], ["Ba", 0.6717, 0.1566, 0.7779], ["O", 0.3046, 0.6388, 0.5342], ["O", 0.7726, 0.0146, 0.8013], ["O", 0.6039, 0.5662, 0.9156], ["Ba", 0.8314, 0.4298, 0.8328], ["O", 0.8961, 0.9914, 0.5845], ["O", 0.424, 0.7988, 0.6689], ["Ba", 0.5845, 0.6736, 0.6719], ["O", 0.3313, 0.1868, 0.5326], ["O", 0.4847, 0.6687, 0.8355], ["Ba", 0.2218, 0.0446, 0.7368], ["O", 0.9868, 0.5296, 0.6403], ["Y", 0.551, 0.2699, 0.5462], ["Ba", 0.0414, 0.4776, 0.9546], ["O", 0.1613, 0.3304, 0.9645], ["O", 0.0988, 0.3045, 0.5297], ["O", 0.1708, 0.0135, 0.7924], ["O", 0.6797, 0.3617, 0.9647], ["O", 0.7165, 0.8881, 0.8669], ["O", 0.6587, 0.86, 0.5331], ["Ba", 0.079, 0.3736, 0.6599], ["O", 0.75, 0.0761, 0.9206], ["Y", 0.7111, 0.85, 0.8273], ["O", 0.6898, 0.5106, 0.7004]]}, "definitions": "The barrier for holes is the channel's valence edge less the insulator's, and that for electrons is the insulator's conduction edge less the channel's. By our own rule, the glass's valence edge passes over one filled level for every 20 anions, which in oxides usually puts it 0.2 to 0.7 eV under the highest, and with nitrogen can put it further. Its conduction edge passes over up to as many empty levels that are spread over fewer than ten atoms.", "run_times": ["r²SCAN and HSE06 on the channel's crystal (4 atoms): 11 s on 16 vCPUs (Intel Xeon).", "melt, quench and vibrations of the glass with PET-MAD, 6 runs (84 atoms): 1,145 to 1,856 s each on 4 vCPUs (AMD EPYC).", "r²SCAN relaxation of the glass in the DFT code, 6 runs (84 atoms): 411 to 966 s each on 16 vCPUs (Intel Xeon).", "levels of the glass in the DFT code, once with HSE06 and twice with dielectric-dependent PBE0, 6 runs (84 atoms): 288 to 1,102 s each on 16 vCPUs (Intel Xeon).", "melt and quench of the insulator on the channel with PET-MAD, 10 runs (282 atoms): 935 to 1,796 s each on 16 vCPUs (AMD EPYC, Intel Xeon).", "r²SCAN relaxation of the stack in the DFT code, 10 runs (372 atoms): 709 to 2,861 s each on 16 vCPUs (Intel Xeon)."]}